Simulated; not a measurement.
{"material": "amorphous Al₈₆Hf₇Si₇ oxide", "nominal_atomic_percent": {"Al": 33.46, "Hf": 2.72, "O": 61.09, "Si": 2.72}, "how_its_cells_were_made": "The learned potential PET-MAD-S 1.6 cooled 6 melts of about 102 atoms (starting temperature 3000 to 3500 K) at 67 to 78 K/ps, with its pressure corrected to DFT's, to 45% of their starting temperature, and then to 300 K in a few ps. VASP, in r²SCAN+rVV10 without spin, then relaxed each glass's atoms and volume at 0 K. Springs kept the hot anions from pairing. So fast a quench leaves more disorder than a real glass has, and the composition may really crystallise or unmix.", "cell": "Number 4 of 6. One cell's values scatter about the glass's.", "atoms_in_the_cell": {"Al": 34, "Hf": 3, "O": 63, "Si": 3}, "structure": {"method": "A learned potential's quench, last relaxed in r²SCAN+rVV10 by our DFT code.", "cubic_cell_side_angstrom": 10.442, "positions_angstrom": {"Al": [[2.94, 2.14, 3.97], [3.13, 6.9, 3.99], [6.79, 3.28, 0.61], [9.38, 5.32, 7.04], [0.55, 6.16, 9.96], [2.22, 8.25, 5.94], [0.93, 0.67, 6.02], [3.6, 2.85, 0.3], [8.72, 7.69, 2.42], [3.9, 9.57, 2.87], [0.78, 9.19, 3.44], [8.96, 1.91, 2.1], [9.06, 0.82, 4.54], [9.38, 4.83, 1.86], [7.13, 5.18, 8.39], [0.39, 9.21, 8.52], [9.92, 9.89, 0.7], [3.38, 7.35, 1.32], [5.44, 0.67, 0.43], [8.57, 7.97, 9.07], [1.42, 4.47, 7.38], [0.1, 6.25, 4.5], [4.08, 10.32, 5.74], [8.04, 2.3, 7.0], [5.27, 7.23, 6.83], [5.47, 8.09, 9.79], [4.3, 4.46, 7.93], [0.47, 3.31, 4.44], [2.27, 0.34, 1.04], [4.74, 4.29, 2.6], [1.84, 4.75, 2.06], [8.28, 0.97, 9.54], [5.77, 6.64, 3.72], [6.68, 6.18, 0.8]], "Hf": [[0.66, 1.76, 9.22], [6.82, 9.76, 3.27], [8.1, 8.08, 6.07]], "O": [[5.51, 10.1, 1.83], [4.47, 7.76, 2.94], [7.96, 9.76, 5.05], [10.18, 7.67, 3.41], [3.88, 7.69, 5.87], [8.61, 9.29, 1.82], [3.01, 0.77, 2.8], [4.93, 6.92, 0.52], [0.58, 0.35, 7.7], [1.0, 10.15, 9.99], [9.96, 2.16, 3.47], [1.64, 6.71, 5.18], [0.06, 10.15, 4.73], [9.34, 1.74, 5.97], [4.69, 3.04, 3.86], [4.35, 3.52, 9.31], [9.23, 6.46, 5.64], [5.78, 9.82, 9.59], [2.25, 6.45, 2.41], [6.39, 6.96, 5.48], [1.94, 3.61, 3.4], [4.26, 7.76, 8.49], [2.84, 5.59, 7.78], [1.71, 8.03, 7.76], [0.23, 5.39, 8.37], [2.27, 6.78, 10.06], [6.17, 5.41, 2.34], [1.53, 2.07, 5.19], [9.18, 2.22, 8.68], [4.36, 3.86, 6.35], [7.11, 7.51, 10.05], [0.44, 4.99, 0.87], [2.37, 9.99, 6.06], [3.96, 1.55, 5.41], [7.85, 1.03, 3.15], [1.69, 2.97, 8.12], [0.31, 4.44, 5.97], [6.57, 2.38, 5.88], [3.36, 4.33, 1.36], [8.07, 4.11, 7.33], [5.58, 5.73, 7.83], [4.31, 5.56, 3.97], [2.41, 8.69, 3.93], [3.81, 1.05, 0.15], [10.17, 4.88, 3.44], [3.12, 9.1, 1.23], [5.3, 2.94, 1.39], [5.05, 9.84, 4.34], [8.49, 6.26, 1.44], [9.42, 8.61, 7.49], [0.73, 10.04, 1.96], [9.47, 1.21, 0.58], [6.9, 1.62, 10.44], [8.81, 9.72, 9.64], [7.31, 0.77, 7.94], [8.32, 3.47, 1.56], [8.26, 6.48, 8.02], [10.17, 7.7, 9.88], [6.94, 4.77, 10.1], [1.76, 2.17, 0.47], [6.58, 8.57, 7.5], [7.19, 7.73, 3.26], [4.8, 10.42, 7.27]], "Si": [[2.79, 7.07, 8.54], [5.08, 2.76, 5.45], [6.13, 10.12, 7.99]]}}, "density": {"method": "The volume that VASP's r²SCAN+rVV10 gave after the learned potential's quench.", "known_error": "It was 4% from the measured density (root mean square) in 45 oxide glasses and dense films.", "g_per_cm3": 3.71}, "thermal_conductivity": {"method": "Calculated by the harmonic theory of Allen and Feldman, in r²SCAN+rVV10 without spin, by our plane-wave PAW DFT code. That relaxed the cell's atoms again at its volume, to 0.003 eV/Å, and found its force constants by perturbation theory, at 500 eV and Γ. They were interpolated to 4×4×4 wavevectors, with the long-ranged forces of the Born charges. A mode's diffusivity sums its couplings to the others by the heat flux, and we gave that sum's delta function a Gaussian's standard deviation of 1.4 meV, which is four spacings of the lower half of the modes. The modes have Bose–Einstein statistics, and the structure is frozen at every temperature. Anharmonicity, the long free paths of sound waves, any electrons' heat and a film's interfaces are left out.", "known_error": "It usually reads low, and it failed its check on films. For about 55 bulk oxide glasses at room temperature, it gave a median 0.8 of the measured value, and 0.65 to 1.1 for eight in ten. About a quarter of those were measured as diffusivities, which we multiplied by our own heat capacities. For 19 oxide and nitride films the median was 0.8 too, but that range was 0.5 to 1.6, and it predicted the changes between one laboratory's films no better than assuming none. In–Zn and In–Ga–Zn oxides read 0.45 to 0.75, and no oxide of Hf or Zr could be checked. Other temperatures are nearly unchecked, and the cold values can be much lower still, as Si₃N₄'s was at 100 K.", "at_300_k_w_per_m_k": 1.3, "along_x_y_and_z_at_300_k_w_per_m_k": [1.33, 1.3, 1.28], "by_temperature_w_per_m_k": {"100 K": 0.491, "150 K": 0.784, "200 K": 1.01, "250 K": 1.18, "300 K": 1.3, "400 K": 1.46, "500 K": 1.56, "600 K": 1.62}}, "dielectric_response": {"method": "Perturbation theory in r²SCAN+rVV10 by our DFT code, on a shifted 2×2×2 mesh, with the ions' part from the harmonic modes at Γ. One soft mode can dominate that part in a cell.", "known_error": "These weren't themselves checked against measurements. In 356 oxide cells both constants were a median 2% above those of a method in VASP, whose static constant erred by about 25% against measured oxides. That one was 1.6 to 1.8 times too high for five of nine films with much La or Zr, and only 0.4 to 0.6 of the four highest measured constants, those of Nb₂O₅, SrTa₂O₆, LaLuO₃ and a bismuth borate.", "electronic_dielectric_constant": 2.89, "static_dielectric_constant": 9.5, "mean_born_charges_e": {"Al": 2.82, "Hf": 4.37, "O": -1.88, "Si": 3.19}}, "run_times": ["r²SCAN+rVV10 relaxation, perturbation theory with a field and Allen–Feldman sums in our DFT code (103 atoms): 422 s on 16 vCPUs (AMD EPYC)."]}